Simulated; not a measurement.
{"formula": "LaScRuSi2", "space_group": "I-4m2", "property": "Mössbauer parameters", "of": {"nucleus": "99Ru"}, "method": {"name": "r²SCAN", "program": "our DFT code", "known_error": "In our tests its isomer shifts missed 11 measured ones by 0.06 mm/s on average, of a range of 1.9."}, "notes": ["The parameters are for atoms at rest. Velocities are for the γ ray of 89.4 keV. The coupling is eQVzz, for the excited level's tabulated quadrupole moment Q of +231 mb (Stone, IAEA, INDC(NDS)-0833, 2021).", "The isomer shift is against Ru metal, from the density at the nucleus by a straight line that is fitted to the measured shifts of 11 sites. Four of those are complex ions, which we calculated in salts of our own choice. We haven't compared this nucleus's calculated couplings with measured ones."], "values": {"sites": {"Ru": {"isomer_shift_mm_per_s": -0.36, "quadrupole_coupling_mm_per_s": -0.15, "Vzz_1e21_V_per_m2": -1.92, "asymmetry": 0, "Vzz_axis": "along c"}}}, "structure": {"cell": {"a": 4.142, "c": 11.365}, "sites": [["La", "2a", 0, 0, 0], ["Sc", "2c", 0, 0.5, 0.25], ["Ru", "2d", 0, 0.5, 0.75], ["Si", "4e", 0, 0, 0.3916]], "relaxed_in": "r²SCAN", "starting_structure": "a calculated one from the Alexandria database"}, "ground_state": {"method": "r²SCAN", "program": "our DFT code", "energy_above_hull_meV_per_atom": 113, "magnetic_order": "none"}, "repeats": [{"of": "a Mössbauer calculation", "report": ["Mössbauer parameters of ⁹⁹Ru, by VASP in r²SCAN, for the crystal at rest and without moments. Every atom is held where it was in our DFT code's calculation of the quadrupole splitting.", "Ru: quadrupole coupling eQVzz −0.18 mm/s, from Vzz = −2.33 along c and η = 0.", "Vzz is in 10²¹ V/m², and the coupling is for Q = +231 mb, which is the excited level's.", "By ABINIT in r²SCAN, with every atom held where it was in our DFT code's calculation, the isomer shift of ⁹⁹Ru is −0.39 mm/s at Ru. ABINIT freezes the core electrons, so it has a straight-line calibration of its own, which misses 11 measured sites by 0.06 mm/s on average.", "ABINIT's shift is for our DFT code's structure, and comes from a line of its own, fitted to nearly the same measured crystals. The number of sites follows from the structure, which the repeat holds, so it isn't checked."]}], "notes_on_the_results": {"notes": ["By Löwdin's projections, Ru's d orbitals hold 7.48 electrons, and dxy + dx²−y² − (dxz + dyz)/2 − dz² is +0.12, with z along the axis of Vzz. These counts move charge from anions to cations, so they compare only between sites with like neighbours, and to about 0.03 electron. A positive imbalance makes Vzz more positive, but uneven p orbitals, which aren't counted, often outweigh it."]}, "run_times": {"this_property": ["Our DFT code, r²SCAN single point with electric field gradients, 2 runs (5 atoms): 14 s (1,944 k-points) and 30 s (4,000 k-points) on 4 vCPUs (AMD EPYC).", "Our DFT code, r²SCAN single point (5 atoms, 864 k-points): 11 s on 4 vCPUs (AMD EPYC).", "Together these used 3.7 vCPU-minutes."]}}